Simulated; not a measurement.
{"formula": "Pt5Se4", "space_group": "P2_1/c", "property": "an error bar on a formation energy", "method": {"name": "BEEF-vdW's ensemble, starting from the crystal as relaxed in r²SCAN", "program": "VASP 6.6.1", "settings": {"compare": "elements"}, "run_in": "BEEF-vdW", "as_run": ["Energies in BEEF-vdW, by VASP. Each spread is one standard deviation over its ensemble of functionals, with the structures and densities held.", "The crystal was relaxed again in BEEF-vdW, without spin, as its ground state had no moments, and its volume grew by 5.1%."], "by_quantity": ["formation energy: BEEF-vdW, with its ensemble's spread"], "in_general": "The crystal, its elements and competing phases are relaxed in BEEF-vdW, which has an ensemble of variants (Wellendorff et al., 2012). All variants are GGAs with the same dispersion, so their spread misses shared errors. Of our 124 nonmagnetic compounds, 65% had a measured enthalpy within one spread. BEEF-vdW's formation enthalpies averaged 0.18 eV per atom too shallow for insulators, 0.12 for carbides, nitrides and borides, and about right for intermetallics. VASP gives the energies, their parts, forces and stresses, and ASE makes the ensemble's members from the parts. Our own scripts step the structures to their minima, take differences between phases, and work out the members' spread and shares."}, "notes": ["Energies in BEEF-vdW, by VASP. Each spread is one standard deviation over its ensemble of functionals, with the structures and densities held.", "It wasn't set against any competing phase."], "values": {"formation_energy_in_BEEF-vdW_in_eV_per_atom": -0.266, "spread_of_the_formation_energy_over_BEEF-vdW's_ensemble_in_eV_per_atom": 0.081}, "structure": {"cell": {"a": 6.622, "b": 4.648, "c": 11.21, "beta": 101.6}, "sites": [["Pt", "2a", 0, 0, 0], ["Pt", "4e", 0.2232, 0.1616, 0.673], ["Pt", "4e", 0.3315, 0.6684, 0.0023], ["Se", "4e", 0.0887, 0.135, 0.3622], ["Se", "4e", 0.4861, 0.5399, 0.3559]], "relaxed_in": "r²SCAN", "starting_structure": "a measured one from the Crystallography Open Database"}, "notes_on_the_results": {"notes": ["The crystal was relaxed again in BEEF-vdW, without spin, as its ground state had no moments, and its volume grew by 5.1%.", "Formation energy: −0.266 eV per atom, with a spread of 0.081, from fcc Pt (space group Fm-3m, ferromagnetic in BEEF-vdW, unlike the real metal) and trigonal Se (space group P3_121)."], "on_the_method": {"uncertainty_of_the_calculation": {"formation energy": "0.08 eV per atom"}}}, "run_times": {"this_calculation": ["VASP, BEEF-vdW single point, 2 runs (18 atoms): 36 s (18 k-points, light settings) and 3.3 min (144 k-points) on 32 vCPUs (AMD EPYC).", "The learned potential PET-OMat, finite-difference Hessian to precondition DFT's relaxation (18 atoms): 8 s on 4 vCPUs (AMD EPYC).", "VASP, BEEF-vdW relaxation (18 atoms, 72 k-points, 5 steps): 7.0 min on 32 vCPUs (AMD EPYC).", "VASP, BEEF-vdW single point with its error ensemble (18 atoms, 144 k-points): 5.0 min on 32 vCPUs (AMD EPYC).", "VASP, BEEF-vdW single point with its error ensemble, 2 runs: 14 s (3 atoms, 288 k-points) and 28 s (1 atom, 19×19×19 k-mesh, spin-polarised) on 16 vCPUs.", "Together these used 8.7 vCPU-hours."]}}